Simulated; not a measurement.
{"formula": "Ca6Mg5Al", "space_group": "Immm", "property": "electric field gradients and quadrupole couplings", "method": {"name": "r²SCAN", "program": "dft", "known_error": "In our tests on 74 crystals, 83 quadrupole couplings of various elements lay typically 10% from the measured ones, and within 25% four times in five, though small ones can be far off."}, "notes": ["The gradients are for atoms at rest. Vzz is the tensor's principal value of largest size. A coupling is the size of eQVzz/h, for the isotope's tabulated quadrupole moment Q (Stone, IAEA, INDC(NDS)-0833, 2021). A site's number counts its element's sites in the structure's order."], "caution": "Some of these results are doubtful; see the notes after them.", "structure": {"cell": {"a": 5.534, "b": 7.861, "c": 16.649}, "sites": [["Ca", "4g", 0, 0.2631, 0], ["Ca", "8l", 0, 0.2431, 0.3387], ["Mg", "2b", 0, 0.5, 0.5], ["Mg", "4i", 0, 0, 0.1662], ["Mg", "4j", 0.5, 0, 0.3259], ["Al", "2c", 0.5, 0.5, 0]], "relaxed_in": "r²SCAN", "starting_structure": "a calculated one from the Alexandria database"}, "values": {"sites": {"Ca1": {"Vzz_1e21_V_per_m2": -0.51, "asymmetry": 0.26, "isotope": "43Ca", "quadrupole_coupling_size_MHz": 0.499, "highest_NQR_line_MHz": 0.106}, "Ca2": {"Vzz_1e21_V_per_m2": -0.44, "asymmetry": 0.25, "isotope": "43Ca", "quadrupole_coupling_size_MHz": 0.431, "highest_NQR_line_MHz": 0.092}, "Mg1": {"Vzz_1e21_V_per_m2": 0.49, "asymmetry": 0.04, "isotope": "25Mg", "quadrupole_coupling_size_MHz": 2.33, "highest_NQR_line_MHz": 0.7}, "Mg2": {"Vzz_1e21_V_per_m2": 0.08, "asymmetry": 0.06, "isotope": "25Mg", "quadrupole_coupling_size_MHz": 0.388, "highest_NQR_line_MHz": 0.116}, "Mg3": {"Vzz_1e21_V_per_m2": -0.28, "asymmetry": 0.05, "isotope": "25Mg", "quadrupole_coupling_size_MHz": 1.35, "highest_NQR_line_MHz": 0.405}, "Al": {"Vzz_1e21_V_per_m2": -0.13, "asymmetry": 0.09, "Vzz_axis": "along b", "isotope": "27Al", "quadrupole_coupling_size_MHz": 0.46, "highest_NQR_line_MHz": 0.138}}}, "ground_state": {"method": "r²SCAN", "program": "dft", "energy_above_hull_meV_per_atom": 32, "magnetic_order": "none"}, "notes_on_the_results": {"notes": ["At Al, a coarser mesh of k-points changes the gradient by 11%.", "By Löwdin's projections, Al's p orbital along the axis of Vzz holds 1.03 electrons, and the two across it 1.02 each on average. These counts move charge from anions to cations, so they compare only between sites with like neighbours, and to about 0.03 electron. In our tests an imbalance of under 0.2 electron followed the gradient poorly.", "At Ca1, Ca2, Mg1, Mg2 and Mg3, a coarser mesh of k-points may change the gradient by up to a quarter, or by 0.04 × 10²¹ V/m² where it is small."]}, "run_times": {"this_property": ["r²SCAN single point with electric field gradients, 2 runs (12 atoms): 9 s (243 k-points) and 11 s (540 k-points) on 16 vCPUs (AMD EPYC).", "r²SCAN single point (12 atoms, 243 k-points): 11 s on 16 vCPUs (AMD EPYC).", "Together these used 8.3 vCPU-minutes."]}}